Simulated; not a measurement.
{"formula": "V2MoO8", "space_group": "C2/m", "property": "surface energy and band edges", "of": {"face": "(5 0 1)", "termination": "VO2, with MoO4 at 0.13 Å beneath it as cut"}, "method": {"name": "r²SCAN on a slab", "program": "dft"}, "notes": ["The cut breaks 7.9 V–O (1.59 to 2.27 Å) and 4.0 Mo–O (1.89 to 1.93 Å) bonds per nm², for the two new faces together.", "The slab is bare and stoichiometric. A learned potential (PET-OMat) chose its cut and starting positions, from which r²SCAN relaxed it, with its middle held.", "The remaining notes are on the crystal's structure and ground state.", "A real form can lie above another if it is made at high pressure or temperature. DFT can also misrank two forms, as r²SCAN puts rutile above anatase, and hcp Co above bcc."], "caution": "Some of these results are doubtful; see the notes after them.", "values": {"surface_energy_J_per_m2": null, "ionisation_energy_eV": null, "electron_affinity_eV": null}, "structure": {"cell": {"a": 19.188, "b": 3.71, "c": 3.857, "beta": 90.21}, "sites": [["V", "4i", 0.1896, 0, 0.0909], ["Mo", "2a", 0, 0, 0], ["O", "2b", 0, 0.5, 0], ["O", "2c", 0, 0, 0.5], ["O", "4i", 0.0987, 0, 0.0044], ["O", "4i", 0.189, 0, 0.5025], ["O", "4i", 0.2913, 0, 0.9935]], "relaxed_in": "r²SCAN", "starting_structure": "a calculated one from the Materials Project", "slab": {"atoms": 132, "thickness_A": 16.3, "surface_cell": {"a": 3.71, "b": 27.25, "gamma": 90.0}}}, "ground_state": {"method": "r²SCAN", "program": "dft", "energy_above_hull_meV_per_atom": 72, "magnetic_order": "none"}, "notes_on_the_results": {"notes": ["Relaxing forms new O–O bonds of 1.34 Å, as in O₂ or its anion, but the run has none of the spin that those have. So its figures are unreliable, and none is given as a value.", "The remaining notes are on the crystal's structure and ground state.", "Another structure of this formula, one from the Materials Project in space group Cm, lies 48 meV per atom below the crystal.", "In r²SCAN, a gap as narrow as this crystal's is often half the real one, or less."], "on_the_method": {"known_error": "None applies, since it gives no value."}}, "run_times": {"this_property": ["The learned potential PET-OMat, first guess at the structure, which DFT may not use (11 atoms): 8 s on 4 vCPUs (AMD EPYC).", "The learned potential PET-OMat, screening and relaxations of candidate slabs, 3 runs (at most 128 atoms): from 2.3 min (1 face) to 12 min (15 faces) on 16 vCPUs (AMD EPYC), summing to 17 min.", "r²SCAN single point, 16 runs: from 15 s (11 atoms, 400 k-points) to 7.3 min (132 atoms, 30 k-points, cell with vacuum) on 16 vCPUs, summing to 38 min.", "r²SCAN single point (11 atoms, 240 k-points): 18 s on 4 vCPUs (AMD EPYC).", "r²SCAN relaxation in a fixed cell, 6 runs (cell with vacuum): from 73 s (88 atoms, 6 k-points, 10 steps) to 7.6 min (132 atoms, 20 k-points, 10 steps) on 16 vCPUs (AMD EPYC), summing to 17 min.", "HSE06 single point with band energies (11 atoms, 100 k-points, bands at 1 k-point): 16 s on 16 vCPUs (AMD EPYC).", "HSE06 single point, 2 runs: 53 s (11 atoms, 100 k-points) and 2.9 h (66 atoms, 6 k-points, cell with vacuum) on 16 vCPUs.", "r²SCAN single point with band energies, 2 runs (11 atoms, bands at 1 k-point): 8 s (100 k-points) and 10 s (192 k-points) on 4 vCPUs (AMD EPYC).", "HSE06 single point, unfinished (88 atoms, 6 k-points, cell with vacuum): 5.0 h on 32 vCPUs (Intel Xeon).", "Together these used 227 vCPU-hours.", "These runs were for 5 cuts of its faces together."]}}